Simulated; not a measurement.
{"formula": "WS2", "space_group": "P6_3/mmc", "property": "point defect", "of": {"defect": "interstitial K"}, "method": {"name": "HSE06 supercell at one k-point, with the atoms relaxed from where r²SCAN+rVV10 left them after a search in PBEsol, and corrected for its size, with r²SCAN+rVV10's changes of energy in a larger supercell of 114 atoms", "program": "VASP 6.6.1, with our DFT code for the band gap and the permittivities, and pydefect 0.10.1 for the correction", "known_error": "This sort of defect wasn't checked systematically, but donors' levels deeper than 0.1 eV were 0.3 eV from measured ones on average, and anion vacancies' 0.5 eV; those tests had no larger supercell and no relaxation in the hybrid. This method failed a later check on impurities of many sorts, though it would have passed without the cases in Ge. It missed 11 of 52 measured levels, and we allowed at most a fifth. With each missed one put at a band edge, it was off by 17% of the gap on average, and a guess of mid-gap by 24%. That leaves out 54 more, which it hadn't settled or hadn't been run for. Of the 33 in hosts other than Ge it missed 2, and was off by 9%, against that guess's 24%."}, "notes": ["Charges from +1 to −1 were calculated, in a supercell of 54 atoms whose images lie 9.5 Å apart. There, at one mean-value k-point, away from Γ, VASP relaxed eight defect structures with PBEsol, and then, with r²SCAN+rVV10, the best at each charge that the defect held. A relaxation stops, often at its first step in the second functional, once it is predicted to gain under 4 meV more in the first or 8 meV in the second, and that gain is counted. One that runs out of steps may have up to 50 meV left. The size correction (after Kumagai and Oba) uses a static permittivity of 5.4 to 13.3 by axis.", "Only its likeliest places were calculated, so a lower one may have been missed. Only the nearest neighbours are listed, so longer bonds may be left out.", "A shallow level's depth isn't the hybrid's own, since the model takes its mass and permittivity from the study in r²SCAN.", "The remaining notes are on the crystal's structure and ground state.", "The gap in r²SCAN+rVV10 is typically 20 to 30% too narrow, by our tests."], "caution": "Some of these results are doubtful; see the notes after them.", "values": {"host_band_gap_eV": 1.59, "stable_charges": [1, 0], "transition_levels": [{"charges": "+1/0", "above_valence_band_eV": 1.51, "below_conduction_band_eV": 0.08, "kind": "shallow donor"}]}, "structure": {"cell": {"a": 3.17, "c": 12.492}, "sites": [["W", "2c", "1/3", "2/3", 0.25], ["S", "4f", "1/3", "2/3", 0.6249]], "relaxed_in": "r²SCAN+rVV10", "starting_structure": "a measured one from the Crystallography Open Database"}, "ground_state": {"method": "r²SCAN+rVV10", "program": "our DFT code", "energy_above_hull_meV_per_atom": 0, "magnetic_order": "none"}, "notes_on_the_results": {"notes": ["VASP then relaxed the perfect cell and two of the defect's structures in HSE06, on the same lattice but without dispersion forces. The perfect cell's atoms moved by up to 0.02 Å, which gained 0.13 eV, and the defect's structures were given the same moves beforehand. The valence-band top is the perfect cell's highest level, moved by r²SCAN's step from its k-point to the true top. The gap of 1.59 eV is HSE06's by our DFT code on r²SCAN's structure, plus the 0.01 eV by which relaxing widened it at the cell's k-point. These values leave out spin–orbit coupling, which narrows the ground state's gap by 0.05 eV.", "With r²SCAN+rVV10, VASP also relaxed the states that are stable or nearly so in a larger supercell, of 114 atoms whose images lie 13.8 Å apart, and corrected them likewise. That changed their energies by +0.24 eV at +1. HSE06 wasn't run in that cell, and its energies at those charges are given the same changes.", "As the Fermi level rises through the gap, the defect's charge goes from +1 to 0. (+1/0) is shallow: no deeper state of its electron was found, and a hydrogen-like model with a calculated band mass of 0.55 free-electron masses binds it by roughly 0.076 eV. No negative state was found to be stable in the gap.", "Counting from the valence-band top, the study from r²SCAN+rVV10's energies, in HSE06's gap of 1.58 eV on r²SCAN's structure, has (+1/0) shallow, about 0.076 eV from the conduction-band bottom by a hydrogen-like model.", "At a charge of +1, it has 6 S at 2.68 Å.", "In HSE06 some of the charge is in a band at a charge of 0, so that state is left out.", "The defect's own relaxation in HSE06 gained 0.01 eV at +1.", "These further numbers aren't settled. A state at a charge of 0 isn't counted, since some of the charge is in a band. If it is counted, then by HSE06's own states, at +1 and 0, (+1/0) lies 0.03 eV below the conduction-band bottom. The energy of so spread an electron depends on the cell. At its one k-point, the perfect crystal's lowest empty level lies 0.51 eV above the conduction-band bottom, and the electron gains up to 0.13 eV by exchange with itself.", "The functionals r²SCAN+rVV10, HSE06 and DD-RSH-CAM agree that this defect can turn positive (a donor level), and that it is stable at a charge of +1 and 0. A level counts here however deep it is, and needn't dope the crystal. The one level that can be compared is (+1/0): r²SCAN+rVV10, HSE06 and DD-RSH-CAM make it shallow by the same hydrogen-like model, and differ by under 1% of the gap. These results aren't independent: each hybrid starts from r²SCAN+rVV10's structures and spins and tries no other charge, and r²SCAN+rVV10 takes HSE06's band edges.", "Across a series of dopants between the atoms in this crystal, r²SCAN+rVV10, HSE06 and DD-RSH-CAM only partly agree on the trend of the levels that all three give as values. Among 6 dopants, 10 pairs of those levels have the same charges and lie at least 5% of the gap apart in some functional, and all three put 7 of these pairs in the same order. That leaves out any level that one of them doesn't settle, on which they may agree less. On whether a dopant can turn positive, negative, both or neither anywhere in the gap, they agree for 10 of the 11 whose stable charges all three give."]}, "run_times": {"this_property": ["Our DFT code, r²SCAN single point, 2 runs (6 atoms): 5 s (98 k-points) and 5 s (432 k-points) on 4 vCPUs (AMD EPYC).", "Our DFT code, r²SCAN single point with band energies, 4 runs (6 atoms): from 4 s (98 k-points, bands at 7 k-points) to 5 s (98 k-points, bands at 21 k-points) on 4 vCPUs (AMD EPYC), summing to 18 s.", "Our DFT code, HSE06 single point with band energies (6 atoms, 243 k-points, bands at 4 k-points): 33 s on 16 vCPUs (AMD EPYC).", "Our DFT code, r²SCAN DFPT Γ-point phonons, permittivity and Born charges with their ground state (6 atoms, 243 k-points, further k-points of its own for the field's response): 18 s on 16 vCPUs (AMD EPYC).", "pydefect, finite-size charge corrections, 10 runs: 2 to 4 s each on 4 vCPUs (Intel Xeon), summing to 27 s.", "Its runs, timed or not, include those on the perfect crystal, and the semilocal search for the defect's structures."]}}